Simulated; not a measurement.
{"formula": "Cs3NaGe4", "space_group": "Cmcm", "property": "spin–orbit splittings at the band edges", "method": {"name": "r²SCAN with spin–orbit coupling", "program": "dft", "known_error": "In our tests on 11 semiconductors with no atom heavier than tellurium, r²SCAN's split-off energies were typically 5% under the measured ones (in Carrier and Wei, arXiv:cond-mat/0403409), while its gaps are usually too narrow, and its spin splittings have had only one test against measurement (Sakano et al., arXiv:1205.3005)."}, "notes": ["The bands, and so the gap, were made self-consistent with spin–orbit coupling, with no atom moved.", "The crystal has an inversion, which with time reversal keeps every level twofold, so no band's spins are split.", "Coordinates of k are in the reciprocal axes of the conventional cell.", "The remaining notes are on the crystal's structure and ground state.", "The gap in r²SCAN is typically 20 to 30% too narrow, by our tests."], "structure": {"cell": {"a": 6.945, "b": 16.173, "c": 10.295}, "sites": [["Cs", "4c", 0, 0.2381, 0.25], ["Cs", "8f", 0, 0.3871, 0.554], ["Na", "4a", 0, 0, 0], ["Ge", "8f", 0, 0.166, 0.6274], ["Ge", "8g", 0.191, 0.9461, 0.25]], "relaxed_in": "r²SCAN", "starting_structure": "a guess, made by putting other elements into another crystal's structure, and relaxing or resizing it with learned potentials"}, "values": {"r²SCAN_gap_without_the_coupling_eV": 1.35, "r²SCAN_gap_with_the_coupling_eV": 1.35, "valence_top_at": "near k = (0.42, 0, 0.21)", "conduction_bottom_at": "zone-boundary point k = (0, 1, 0)", "valence_spin_splitting_meV": 0, "valence_spin_splitting_coefficient_α_eV_Å": 0, "conduction_spin_splitting_meV": 0, "conduction_spin_splitting_coefficient_α_eV_Å": 0}, "ground_state": {"method": "r²SCAN", "program": "dft", "energy_above_hull_meV_per_atom": 0, "magnetic_order": "none"}, "notes_on_the_results": {"notes": ["Without the coupling, neither edge is a threefold level that lies clear of the other bands, so no split-off energy is given."]}, "run_times": {"this_property": ["r²SCAN+SOC single point with band energies (16 atoms, 24 k-points, with a search for the band edges over many further k-points): 26 s on 16 vCPUs (Intel Xeon)."]}}